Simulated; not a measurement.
{"formula": "La2Co2SiC", "space_group": "Immm", "property": "altermagnetism and spin splitting", "method": {"name": "r²SCAN", "program": "dft", "known_error": "Its classing of a given order agreed with a second analysis for all 137 antiferromagnets in our tests, so it is as sure as the calculated order and structure."}, "notes": ["The remaining notes are on the crystal's structure and ground state.", "r²SCAN puts the magnetic metals Cr, Fe and Co too low in energy beside many of their compounds, so one that has been made can seem unstable, most of all where that element is among its competing phases.", "r²SCAN can give a metal moments that are too large, or that the real one lacks, and can choose the wrong order."], "values": {"is_altermagnet": false, "largest_spin_moment_within_a_sphere_μB": 0.66}, "structure": {"cell": {"a": 4.019, "b": 5.975, "c": 9.189}, "sites": [["La", "4i", 0, 0, 0.3102], ["Co", "4g", 0, 0.2035, 0], ["Si", "2b", 0, 0.5, 0.5], ["C", "2d", 0.5, 0, 0.5]], "relaxed_in": "r²SCAN", "starting_structure": "a guess, made by putting other elements into another crystal's structure, and relaxing or resizing it with learned potentials"}, "ground_state": {"method": "r²SCAN", "program": "dft", "energy_above_hull_meV_per_atom": 6, "magnetic_order": "antiferromagnetic"}, "notes_on_the_results": {"notes": ["In the calculated order, spins are parallel out to 2.43 Å, and opposed in all of the Co–Co pairs at 3.54 Å and in all at 4.02 Å. The real crystal's pattern can be another.", "It isn't an altermagnet, since a translation takes one spin's atoms to the other's, which makes the two spins' bands the same at every k-point. None of the orders that were searched is one."]}}